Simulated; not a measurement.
{"formula": "NiRh2ZnC", "space_group": "P4/mmm", "property": "electric field gradients and quadrupole couplings", "method": {"name": "r²SCAN", "program": "our DFT code", "known_error": "In our tests on 74 crystals, 83 quadrupole couplings of various elements lay typically 10% from the measured ones, and within 25% four times in five, though small ones can be far off."}, "notes": ["The gradients are for atoms at rest. Vzz is the tensor's principal value of largest size. A coupling is the size of eQVzz/h, for the isotope's tabulated quadrupole moment Q (Stone, IAEA, INDC(NDS)-0833, 2021).", "The gradient at Ni is less sure than the known error says. In our repeats of gradients over 0.3 × 10²¹ V/m² that passed our other checks, our DFT code's and VASP's sizes differed by over a quarter at 17 of 48 sites of Ni and 12 of 44 of Ir, against 4% of all others."], "caution": "Some of these results are doubtful; see the notes after them.", "structure": {"cell": {"a": 4.015, "c": 3.715}, "sites": [["Ni", "1a", 0, 0, 0], ["Rh", "2e", 0, 0.5, 0.5], ["Zn", "1c", 0.5, 0.5, 0], ["C", "1b", 0, 0, 0.5]], "relaxed_in": "r²SCAN", "starting_structure": "a calculated one from the Alexandria database"}, "values": {"sites": {"Ni": {"Vzz_1e21_V_per_m2": 5.27, "asymmetry": 0.0, "isotope": "61Ni", "quadrupole_coupling_size_MHz": 20.6, "highest_NQR_line_MHz": 10.3}, "Rh": {"Vzz_1e21_V_per_m2": -0.33, "asymmetry": 0.57}, "Zn": {"Vzz_1e21_V_per_m2": -2.06, "asymmetry": 0.0, "Vzz_axis": "along c", "isotope": "67Zn", "quadrupole_coupling_size_MHz": 6.09, "highest_NQR_line_MHz": 1.83}, "C": {"Vzz_1e21_V_per_m2": -0.14, "asymmetry": 0.0}}}, "ground_state": {"method": "r²SCAN", "program": "our DFT code", "energy_above_hull_meV_per_atom": 52, "magnetic_order": "none"}, "notes_on_the_results": {"notes": ["At Ni, Rh and C, a coarser mesh of k-points may change the gradient by up to a quarter, or by 0.04 × 10²¹ V/m² where it is small."]}, "run_times": {"this_property": ["Our DFT code, r²SCAN single point with electric field gradients, 2 runs (5 atoms): 21 s (2,904 k-points) and 35 s (6,400 k-points) on 4 vCPUs (AMD EPYC)."]}}